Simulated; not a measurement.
{"formula": "EuI3O9", "space_group": "P2_1/c", "property": "Mössbauer parameters", "of": {"nucleus": "151Eu"}, "method": {"name": "r²SCAN", "program": "dft", "known_error": "In our tests its isomer shifts missed 26 measured ones by 1.3 mm/s on average, of a range of 14."}, "notes": ["The parameters are for atoms at rest. Velocities are for the γ ray of 21.54 keV. The coupling is eQVzz, for the ground level's tabulated quadrupole moment Q of +903 mb (Stone, IAEA, INDC(NDS)-0833, 2021).", "The isomer shift is against EuF₃, from the density at the nucleus by a straight line that is fitted to the measured shifts of 26 sites. It spreads the shifts of Eu(II) about half as widely again as they are measured. For Eu(III) it has held only in oxides and a fluoride. Beside Cl and Br, r²SCAN left that ion partly divalent, and its shift 4 mm/s too low. We haven't compared this nucleus's calculated couplings with measured ones.", "Spin–orbit coupling is left out, which can move the gradients at and beside Eu and I. In our tests it moved some heavy elements' by next to nothing, and Bi's in Bi₂Se₃ by over half.", "The gradients are those of the magnetic state, whose order, uneven filling of the orbitals or slight distortion can give a site a gradient or an asymmetry that the structure's symmetry forbids.", "The remaining notes are on the crystal's structure and ground state.", "r²SCAN puts Eu's filled 4f levels too high, which narrows the gap of a compound of divalent Eu or closes it, and its volume can be 5% too small. It also binds trivalent Eu too weakly, by about 0.6 eV for each Eu atom beyond its usual error, in our test against measurement.", "Beside the open 4f shell of trivalent Ce, Eu or Yb, the gap in r²SCAN usually opens at the 4f levels, and was 4 to 8 times too narrow in our tests on five oxides.", "r²SCAN can choose the wrong magnetic order, or give one to a crystal that really has none."], "caution": "The crystal's structure or ground state is in some doubt; see the notes after the results.", "structure": {"cell": {"a": 8.784, "b": 5.913, "c": 16.7, "beta": 114.64}, "sites": [["Eu", "4e", 0.1385, 0.2295, 0.098], ["I", "4e", 0.0698, 0.1836, 0.3506], ["I", "4e", 0.3587, 0.6419, 0.5221], ["I", "4e", 0.4176, 0.5962, 0.8001], ["O", "4e", 0.0638, 0.0575, 0.702], ["O", "4e", 0.0964, 0.6086, 0.6705], ["O", "4e", 0.0948, 0.088, 0.4594], ["O", "4e", 0.1319, 0.594, 0.4898], ["O", "4e", 0.3347, 0.5941, 0.8833], ["O", "4e", 0.3449, 0.1821, 0.2555], ["O", "4e", 0.3603, 0.0876, 0.9469], ["O", "4e", 0.3662, 0.0061, 0.6323], ["O", "4e", 0.4016, 0.0266, 0.1201]], "relaxed_in": "r²SCAN", "starting_structure": "a calculated one from the Materials Project"}, "values": {"sites": {"Eu": {"isomer_shift_mm_per_s": 0.7, "quadrupole_coupling_mm_per_s": null}}}, "ground_state": {"method": "r²SCAN", "program": "dft", "energy_above_hull_meV_per_atom": 0, "magnetic_order": "ferromagnetic", "kind_of_order_is_decided_in_this_method": false}, "notes_on_the_results": {"notes": ["At Eu the calculation gives a quadrupole coupling eQVzz of +10.90 mm/s, from Vzz = +8.67 at 88° to its shortest bond (to O) and η = 0.72, with Vzz in 10²¹ V/m².", "No quadrupole coupling is given as a value, since the f shell isn't half full, and this calculation can't be relied on for which of its orbitals are filled.", "No hyperfine field is given, since in our tests at Eu and Gd its contact part was 3 to 8 times the whole measured field.", "The remaining notes are on the crystal's structure and ground state.", "Its Eu has a moment of about 6 μB, which marks it as trivalent, or nearly so. The real trivalent ion has no moment in its ground state, since its orbital moment, which is left out here, cancels its spin. r²SCAN also puts its one empty majority-spin 4f level at or just above the Fermi level, which closes any real gap or makes it far too narrow.", "The magnetic order is undecided, since the lowest states are too close to rank with confidence.", "The ground state's band edges weren't searched for again with spin–orbit coupling, so its gap with that may be too wide."]}, "run_times": {"this_property": ["r²SCAN single point with electric field gradients (52 atoms, 60 k-points, spin-polarised): 3.4 min on 16 vCPUs (AMD EPYC)."]}}